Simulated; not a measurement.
{"title": "Selective deposition: binding and first reactions of HfCl₄ [hafnium tetrachloride] on bare Ir(111)", "notation": "A star marks what is bound to the surface.", "series": [{"series": "Selective deposition: HfCl₄ [hafnium tetrachloride] on each surface", "what_changes": "the surface"}, {"series": "Selective deposition: each precursor on bare Ir(111)", "what_changes": "the precursor"}], "method": {"slab": "The slab was cut from the bulk crystal, with 4 atomic layers. The lowest 2 are held at the bulk's places. For this record DFT relaxed all but the 32 held atoms of the slab's 64 (Ir₆₄), in a periodic cell of 10.84 by 10.84 Å at 120° (1.02 nm²) that is 25 Å high.", "dft": "Plane-wave PAW DFT, with a cutoff of 570 eV (around which the plane waves fade out), a 3×3 mesh of k-points shifted from Γ by 0.5 and 0.5 of a step, Gaussian smearing of 0.2 eV and a dipole correction. Each gas is one molecule in a box, at the same cutoff. Structures were converged on r²SCAN+rVV10's own forces, to 0.03 eV/Å unless a doubt says otherwise, by our optimiser, in which a learned potential only chooses the next point. Each energy is then a single point with a search for lower electronic states, magnetic ones included. The values in optB88-vdW, rev-vdW-DF2 and RPBE are such single points on r²SCAN+rVV10's structures, and not those methods' own minima or saddles. RPBE has no dispersion term, so can put a state that dispersion binds, as it does a large adsorbed molecule, far too high.", "search_for_poses": "Poses of the whole molecule were proposed by the learned potential PET-MAD-S 1.6.0 and another learned potential, from 208 starts and by brief heating. DFT relaxed 6 of the lowest. The bound state is the lowest that stayed whole, of those and of the reactions' own starts, and a lower one may exist.", "search_for_reactions": "The sorts of reaction were chosen by rule, from the molecule's groups and the face's sites. Each was searched with the potential PET-MAD (PET-MAD-S 1.6, learned from r²SCAN without spin), with D3(BJ) added, from many docked starts at a few sites of each kind and from the lowest poses, by climbing from half-made bonds and by driving them. DFT followed the likeliest paths of the likeliest sorts, going by their tops and by how firmly their products are held. A product is its own path's, and a lower one may lie at another site. A saddle has a negative curvature in DFT, and was followed down on both sides. No barrier was searched for between the gas, the bound state and a path's own start. A lower path, or another reaction altogether, may exist.", "warnings": "The optimiser's points go through the program's interface for dynamics, which can warn of a trajectory's energy whenever the search jumps to an unrelated structure. A real change of electronic state at a given structure shows against its single point, and is then listed as a doubt.", "states": "All of these are r²SCAN+rVV10's, unless a key names another method. An atom's number is its place in the cell, and a bonded neighbour is any atom within about 1.3 times the sum of the covalent radii, which at a saddle can be a mere contact. Energies count from the surface before the step, with any arriving gas far away. An imaginary wavenumber is from DFT's curvature along a direction that the optimiser's model gave, so its size is a lower limit. Where a molecule has no bound empty level, its LUMO is a state of its box. A d band's centre is taken from 10 eV below the Fermi level to 5 eV above. The dipole is the whole cell's, and is positive where its positive end is on top. Lists of vibrations hold the other atoms still, and so can give a smaller imaginary one. Positions are those of the molecule and the atoms that hold it, with the vacuum along +z."}, "known_errors": ["This method's transition states missed our check against measurements: r²SCAN+rVV10 put 18 of 19, mostly of small molecules on silicon and metals, lower against the gas than experiments do, and was off by 0.38 eV on average (76% of their mean size, or 3.7 decades in a rate at 250 °C), and rev-vdW-DF2 by 0.30 eV (59%). A second check judged r²SCAN+rVV10's mean errors by pass marks that we fixed beforehand. Its measurements are mostly of small molecules, and its desorptions mostly of weakly bound ones, near 200 K. The 55 free-energy barriers to desorption from metals were 22% off, mostly too high, which passes, but is no better than guessing one value for all (rev-vdW-DF2 was 30% off, mostly too low, and misses). Without Au and Ag r²SCAN+rVV10's error is 32%, which would miss. The 31 on bare oxides and graphite were 18% off, which passes (rev-vdW-DF2 was 29% off, and misses). The 20 prefactors of desorption were 1.5 decades off, mostly too high, which only just passes, but is no better than guessing one value for all. The 16 free-energy barriers to a first reaction on metals were 26% off, mostly too low, which misses (rev-vdW-DF2 was 26% off, mostly too low, and misses). The 14 free-energy barriers to a layer's decomposition on metals were 51% off, mostly too high, which misses, and is no better than guessing one value for all (rev-vdW-DF2 was 50% off, and misses). The worst was four times too high, in a perfect layer that left its fragments no free site, and 3 more layers gave no value. The 10 chances that a precursor reacts at a collision were 4.2 decades off, too high in 8, which misses, and is no better than guessing one value for all (rev-vdW-DF2 was 4.0 decades off, too high in 8, and misses). About half of those references are our estimates from the dose that saturates a face, whereas the calculation is for its best site. The 12 chances that H₂ or CH₄ reacts at a collision with a metal were 1.6 decades off, too high in 12, which passes (rev-vdW-DF2 was 1.0 decades off, too high in 10, and passes). The 43 full layers' densities were 27% off, which misses. On metals the outcome was right for 42 of 43 molecules that react on heating, and 18 of 27 that leave whole, which misses. Another 5 of its slowest cases hadn't ended. No rate was checked for a precursor of Mo, Ru or Hf, on a native oxide, or for any precursor on a layer.", "In r²SCAN+rVV10, 39 bound states moved by 0.02 eV on average (1% of the binding), and by 0.2 eV at most. The tops of 34 fastest reactions moved by 0.11 eV (11% of the barrier): four were lower by 0.1 to 0.5 eV, and three were higher, the worst by 0.8 and 1.2 eV. Once a slower reaction's top fell by 0.5 eV, which made it the fastest. Both searches share their potentials and their rules for sites, so they can miss the same path.", "Outside the rates, energies are electronic ones, extrapolated to no smearing, with no zero-point, thermal or entropy terms and no spin–orbit coupling. They hold for this slab and coverage, and the slab's size wasn't varied for this case.", "The face is one ideal slab, without steps, defects or impurities other than any that its description names, and it carries one such molecule in each cell.", "These are calculated steps on ideal slabs, and no forecast of whether or where a film grows, even where the methods agree. A rule that we built on such steps called 22 of 50 published cases of selective deposition rightly (44%), where always saying “no selectivity” gets 25."], "binding": {"value": {"quantity": "adsorption energy, which is negative where it binds. With its sign turned it's the barrier to desorption, if none lies in the way of adsorption", "eV": {"r²SCAN+rVV10": -2.29, "optB88-vdW": -1.71, "rev-vdW-DF2": -1.74, "RPBE": 0.09}, "agreement": "The slab's 3 methods with dispersion agree on the sign, and span 0.58 eV, or 25% of r²SCAN+rVV10's value. RPBE, without dispersion, has the opposite sign to r²SCAN+rVV10."}, "relaxed_poses_above_the_lowest_in_r²SCAN+rVV10_eV": "0.00, 0.00, 0.22, 0.28, 0.39, 0.49. These are the relaxations' own energies, before any search for a lower magnetic state.", "held_by": "4 bonds between its Hf and the face's Ir and 3 bonds between its Cl and the face's Ir", "shortest_distances_Å": {"its Hf to the face's Ir": 2.54, "its Cl to the face's Ir": 2.46}, "its_most_stretched_bond": "Hf–Cl, by 9%", "states": {"the surface alone": {"bonded_neighbours_Å": {"Ir50": "9 Ir at 2.68 to 2.71", "Ir62": "9 Ir at 2.68 to 2.71"}, "bader_charges_e": {"Ir50": -0.07, "Ir62": -0.07}, "work_function_eV": 5.63, "d_band_centres_from_the_fermi_level_eV": {"Ir50": -2.39, "Ir62": -2.39}, "dipole_e_Å": 0.01}, "the free molecule": {"bonded_neighbours_Å": {"Hf65": "Cl69 2.30, Cl68 2.30, Cl66 2.30, Cl67 2.30", "Cl69": "Hf65 2.30"}, "bader_charges_e": {"Hf65": 2.39, "Cl69": -0.6}, "homo_lumo_gap_eV": {"r²SCAN+rVV10": 5.88}}, "the bound molecule": {"bonded_neighbours_Å": {"Ir50": "Hf65 2.54, 9 Ir at 2.65 to 2.84", "Ir62": "Cl69 2.46, 9 Ir at 2.70 to 2.78, Hf65 3.34", "Hf65": "Cl68 2.33, Cl66 2.48, Cl69 2.51, Cl67 2.51, Ir50 2.54, Ir51 3.02, Ir62 3.34, Ir55 3.38", "Cl69": "Ir62 2.46, Hf65 2.51"}, "bader_charges_e": {"Ir50": -0.46, "Ir62": 0.06, "Hf65": 2.22, "Cl69": -0.54, "sum over the atoms from the gas": 0.0}, "work_function_eV": 5.6, "dipole_e_Å": 0.02}}, "vibrations": {"method": "r²SCAN+rVV10, harmonic, with imaginary wavenumbers written as negative", "moving_atoms": "Cl4Hf", "zero_point_energy_less_the_reactants_eV": 0.02, "wavenumbers_per_cm": [364, 289, 264, 254, 213, 198, 177, 156, 138, 115, 93, 64, 62, 42, 39]}, "positions_Å": "Ir50 4.10 17.95 12.60; Ir51 2.68 20.41 12.66; Ir55 5.45 20.36 12.66; Ir62 1.33 17.98 12.66; Hf65 3.63 18.71 14.97; Cl66 2.40 20.85 15.08; Cl67 5.63 20.22 15.10; Cl68 4.48 17.24 16.58; Cl69 1.32 17.74 15.11"}, "reactions": [{"sort": "scission of its Hf–Cl bond", "equation": "HfCl₄ → HfCl₃* + Cl*", "reacting_bonds": {"where_the_path's_search_began": "with only the ligand brought to an Ir atom bonded to nine Ir", "bonds_to_break": ["Hf65–Cl67"], "pairs_that_the_search_drew_together": ["Cl67–Ir49"]}, "outcome": "One saddle was found on the path.", "values": [{"quantity": "barrier, from the bound molecule to the highest saddle", "eV": {"r²SCAN+rVV10": 0.51, "optB88-vdW": 0.42, "rev-vdW-DF2": 0.43, "RPBE": 0.3}, "agreement": "The slab's 3 methods with dispersion span 0.09 eV, or 18% of r²SCAN+rVV10's value."}, {"quantity": "energy of the highest saddle, from the reactants apart", "eV": {"r²SCAN+rVV10": -1.78, "optB88-vdW": -1.29, "rev-vdW-DF2": -1.31, "RPBE": 0.39}, "agreement": "The slab's 3 methods with dispersion agree on the sign, and span 0.49 eV, or 28% of r²SCAN+rVV10's value. RPBE, without dispersion, has the opposite sign to r²SCAN+rVV10."}, {"quantity": "reaction energy with all the products on the surface, from the reactants apart", "eV": {"r²SCAN+rVV10": -1.88, "optB88-vdW": -1.35, "rev-vdW-DF2": -1.38, "RPBE": 0.33}, "agreement": "The slab's 3 methods with dispersion agree on the sign, and span 0.53 eV, or 28% of r²SCAN+rVV10's value. RPBE, without dispersion, has the opposite sign to r²SCAN+rVV10."}], "states": [{"state": "the path's start", "is": "a minimum", "energy_eV": -2.29, "lengths_Å": {"Hf65–Cl67": 2.51, "Cl67–Ir49": 3.57}, "bonded_neighbours_Å": {"Ir49": "9 Ir at 2.67 to 2.74", "Hf65": "Cl69 2.33, Cl66 2.48, Cl68 2.51, Cl67 2.51, Ir64 2.54, Ir63 3.02, Ir59 3.34, Ir52 3.38", "Cl67": "Ir52 2.46, Hf65 2.51"}, "bader_charges_e": {"Ir49": -0.05, "Hf65": 2.23, "Cl67": -0.54, "sum over the atoms from the gas": 0.0}, "work_function_eV": 5.6, "dipole_e_Å": 0.02, "other_bonds_since_the_reactants": "Ir52–Hf65, Ir52–Cl67, Ir59–Hf65, Ir59–Cl68, Ir63–Hf65, Ir63–Cl66 and Ir64–Hf65 formed"}, {"state": "the saddle", "is": "a saddle", "energy_eV": -1.78, "lengths_Å": {"Hf65–Cl67": 3.16, "Cl67–Ir49": 2.5}, "imaginary_wavenumber_per_cm": 83, "bonded_neighbours_Å": {"Ir49": "Cl67 2.50, 9 Ir at 2.65 to 2.79", "Hf65": "Cl69 2.33, Cl66 2.34, Cl68 2.41, Ir64 2.60, Ir63 3.02, Ir59 3.17", "Cl67": "Ir52 2.48, Ir49 2.50"}, "bader_charges_e": {"Ir49": 0.06, "Hf65": 2.24, "Cl67": -0.42, "sum over the atoms from the gas": 0.06}, "work_function_eV": 5.76, "dipole_e_Å": -0.07, "other_bonds_since_the_reactants": "Ir52–Cl67, Ir59–Hf65, Ir59–Cl68, Ir63–Hf65 and Ir64–Hf65 formed"}, {"state": "the path's end", "is": "a minimum", "energy_eV": -1.88, "lengths_Å": {"Hf65–Cl67": 3.76, "Cl67–Ir49": 2.52}, "bonded_neighbours_Å": {"Ir49": "Cl67 2.52, 9 Ir at 2.64 to 2.80", "Hf65": "Cl69 2.33, Cl66 2.34, Cl68 2.40, Ir64 2.62, Ir63 2.90, Ir59 3.04", "Cl67": "Ir53 2.45, Ir49 2.52, Ir52 2.53"}, "bader_charges_e": {"Ir49": 0.05, "Hf65": 2.21, "Cl67": -0.37, "sum over the atoms from the gas": 0.08}, "work_function_eV": 5.71, "dipole_e_Å": -0.04, "other_bonds_since_the_reactants": "Ir52–Cl67, Ir53–Cl67, Ir59–Hf65, Ir59–Cl68, Ir63–Hf65 and Ir64–Hf65 formed"}], "vibrations_at_its_top": {"method": "r²SCAN+rVV10, harmonic, with imaginary wavenumbers written as negative", "moving_atoms": "Cl4Hf", "zero_point_energy_less_the_reactants_eV": 0.0, "wavenumbers_per_cm": [364, 353, 307, 225, 181, 132, 122, 105, 97, 78, 65, 39, 36, 24, -75]}, "positions_Å": {"the saddle": "Ir49 -0.03 6.27 12.61; Ir52 1.37 3.89 12.60; Ir59 -2.72 1.54 12.68; Ir63 0.03 1.53 12.60; Ir64 -1.38 3.94 12.58; Hf65 -1.10 3.00 14.98; Cl66 0.72 1.97 16.02; Cl67 1.05 5.28 14.63; Cl68 -2.87 1.37 15.17; Cl69 -1.99 4.64 16.37", "the path's end": "Ir49 -0.04 6.29 12.59; Ir52 1.37 3.87 12.60; Ir53 2.76 6.28 12.59; Ir59 -2.73 1.54 12.69; Ir63 0.03 1.53 12.60; Ir64 -1.37 3.94 12.60; Hf65 -1.12 2.79 14.94; Cl66 0.77 1.92 16.01; Cl67 1.41 5.54 14.50; Cl68 -2.97 1.29 15.19; Cl69 -1.72 4.62 16.26"}}], "rates": {"about": "Rates are by transition-state theory, from each named method's energies on r²SCAN+rVV10's structures, with a value for each temperature. The spread is the range of the methods' logarithms. rev-vdW-DF2 and optB88-vdW are close kin, so their agreement shows little. Gases are ideal, with their translation, rigid rotation, symmetry number and spin. Calculated vibrations are r²SCAN+rVV10's harmonic ones, of the whole molecule and of the surface's light atoms that it engages. A small imaginary one counts as real, and any under 50 cm⁻¹ is raised to that. Every site is taken to cover 0.2 nm², to match the calculated one, to ignore its neighbours and to trap each molecule that strikes it while it's empty. Desorption follows from that by detailed balance. “At once” marks a constant over kT/h, about 10¹³ s⁻¹, where this theory fails and no spread is given. A reaction's rate is how fast an unreacted site is converted for good, if that were its only reaction. A product can fall back until its by-product leaves, or until a further step uses it up, which is assumed to take a second. Only the time that a site spends unreacted is counted, so a rate can exceed that step's. The rate includes the wait for a molecule, so it can't exceed the collisions, and methods that all reach that limit may still differ on the barrier. Tunnelling, other conformers and a weakly bound molecule's free gliding are left out, so the spread isn't the whole error. These are single steps on an ideal face, and not rates of growth.", "celsius": [150, 250, 350, 450], "gas_pressure_Pa": 10, "log10_collisions_with_a_site_per_second": [4.2, 4.1, 4.1, 4.0], "the_whole_molecule": {"vibrations": "calculated", "entropy_of_adsorption_J_per_mol_K_at_250_C_and_1_bar": -184, "desorption": {"log10_prefactor_per_second_at_250_C": 17.5, "arrhenius_activation_energy_eV_at_250_C": {"r²SCAN+rVV10": 2.18, "rev-vdW-DF2": 1.63, "optB88-vdW": 1.6}, "log10_rate_constant_per_second": {"r²SCAN+rVV10": [-8.5, -3.5, -0.2, 2.3], "rev-vdW-DF2": [-1.9, 1.8, 4.3, 6.1], "optB88-vdW": [-1.6, 2.1, 4.5, 6.3], "spread": [6.9, 5.6, 4.7, 4.0]}}, "log10_share_of_sites_taken_if_it_did_not_react": {"r²SCAN+rVV10": [0.0, 0.0, 0.0, 0.0], "rev-vdW-DF2": [0.0, 0.0, -0.4, -2.1], "optB88-vdW": [0.0, 0.0, -0.6, -2.2], "spread": [0.0, 0.0, 0.6, 2.2]}}, "reactions": [{"equation": "HfCl₄ → HfCl₃* + Cl*", "note": "By r²SCAN+rVV10 at 150 °C its product mostly falls back, so its rate rests on the assumed further step, and would be higher if that is quicker, as when its parts move apart on the metal or one of them desorbs.", "vibrations": "calculated", "over_its_transition_state_from_the_bound_molecule": {"log10_prefactor_per_second_at_250_C": 13.3, "arrhenius_activation_energy_eV_at_250_C": {"r²SCAN+rVV10": 0.51, "rev-vdW-DF2": 0.43, "optB88-vdW": 0.42}, "log10_rate_constant_per_second": {"r²SCAN+rVV10": [7.3, 8.4, 9.2, 9.8], "rev-vdW-DF2": [8.2, 9.2, 9.9, 10.4], "optB88-vdW": [8.4, 9.3, 10.0, 10.4], "spread": [1.1, 0.9, 0.8, 0.6]}}, "log10_reverse_rate_constant_per_second": {"r²SCAN+rVV10": [11.2, 11.4, 11.6, 11.7], "rev-vdW-DF2": [11.4, 11.6, 11.7, 11.8], "optB88-vdW": [11.7, 11.8, 11.9, 12.0], "spread": [0.5, 0.4, 0.3, 0.3]}, "log10_rate_of_first_reaching_its_product_per_site_per_second": {"r²SCAN+rVV10": [4.2, 4.1, 4.1, 4.0], "rev-vdW-DF2": [4.2, 4.1, 4.1, 4.0], "optB88-vdW": [4.2, 4.1, 4.1, 4.0], "spread": [0.0, 0.0, 0.0, 0.0]}, "log10_rate_per_site_per_second": {"r²SCAN+rVV10": [-3.9, -3.0, -2.4, -1.9], "rev-vdW-DF2": [-3.2, -2.4, -2.3, -3.5], "optB88-vdW": [-3.3, -2.5, -2.5, -3.8], "spread": [0.7, 0.6, 0.2, 1.9]}}]}, "run_times": ["placing of the adsorbate's starts, by geometry alone: 2 s on 4 vCPUs (AMD EPYC).", "relaxations with a learned potential, and not DFT, 2 runs (69 atoms): 5 to 16 s each on one shared H100.", "anneals by molecular dynamics, and relaxations with a learned potential, and not DFT, 2 runs (69 atoms): 40 to 52 s each on one shared H100.", "search for poses with the learned potential PET-MAD-S 1.6.0 and D3 (69 atoms): 671 s on 16 vCPUs (AMD EPYC).", "r²SCAN+rVV10 relaxation, with the learned potential PET-MAD choosing the steps, 8 runs (64 to 69 atoms): 147 to 605 s each on 16 vCPUs (AMD EPYC, Intel Xeon).", "r²SCAN+rVV10 single point, with a search for lower electronic states, 6 runs (64 to 69 atoms): 524 to 1,560 s each on 16 vCPUs (AMD EPYC, Intel Xeon).", "r²SCAN+rVV10 relaxation of a molecule in the DFT code, with the learned potential PET-MAD choosing the steps (5 atoms): 39 s on 8 vCPUs (AMD EPYC).", "r²SCAN+rVV10 single point of a molecule in the DFT code, with a search for lower electronic states (5 atoms): 42 s on 8 vCPUs (AMD EPYC).", "search for the step's paths with the learned potential PET-MAD and D3(BJ) (69 atoms): 2,037 s on 16 vCPUs (Intel Xeon).", "r²SCAN+rVV10 search for saddles and their ends in the DFT code, with the learned potential PET-MAD choosing the steps (69 atoms): 4,683 s on 32 vCPUs (Intel Xeon).", "rev-vdW-DF2 single point of a molecule in the DFT code, with a search for lower electronic states (5 atoms): 55 s on 8 vCPUs (Intel Xeon).", "optB88-vdW single point of a molecule in the DFT code, with a search for lower electronic states (5 atoms): 61 s on 8 vCPUs (Intel Xeon).", "RPBE single point of a molecule in the DFT code, with a search for lower electronic states (5 atoms): 10 s on 8 vCPUs (AMD EPYC).", "rev-vdW-DF2 single point, with a search for lower electronic states, 2 runs (64 to 69 atoms): 335 to 557 s each on 16 vCPUs (AMD EPYC).", "optB88-vdW single point, with a search for lower electronic states, 2 runs (64 to 69 atoms): 295 to 413 s each on 16 vCPUs (AMD EPYC).", "RPBE single point, with a search for lower electronic states, 2 runs (64 to 69 atoms): 245 to 1,206 s each on 16 vCPUs (AMD EPYC, Intel Xeon).", "rev-vdW-DF2 single points on 3 structures in the DFT code, with a search for lower electronic states (69 atoms): 2,049 s on 16 vCPUs (Intel Xeon).", "optB88-vdW single points on 3 structures in the DFT code, with a search for lower electronic states (69 atoms): 2,051 s on 16 vCPUs (Intel Xeon).", "RPBE single points on 3 structures in the DFT code, with a search for lower electronic states (69 atoms): 2,018 s on 16 vCPUs (Intel Xeon).", "r²SCAN+rVV10 force constants by finite differences in the DFT code, 3 runs (69 atoms): 2,069 to 6,195 s each on 16 vCPUs (AMD EPYC, Intel Xeon).", "r²SCAN+rVV10 force constants by finite differences in the DFT code (5 atoms): 237 s on 8 vCPUs (Intel Xeon)."]}